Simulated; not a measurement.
{"formula": "Ca3Au2Sb", "space_group": "P-3m1", "property": "Mössbauer parameters", "of": {"nucleus": "121Sb"}, "method": {"name": "r²SCAN", "program": "dft", "known_error": "In our tests its isomer shifts missed 16 measured ones by 0.5 mm/s on average, and its quadrupole couplings missed 83 measured ones of various elements, three of them Sb's, by 10% in the median."}, "notes": ["The parameters are for atoms at rest. Velocities are for the γ ray of 37.13 keV. The coupling is eQVzz, for the ground level's tabulated quadrupole moment Q of −543 mb (Stone, IAEA, INDC(NDS)-0833, 2021).", "The isomer shift is against InSb, from the density at the nucleus by a straight line that is fitted to the measured shifts of 16 sites. In our tests that line put InSb itself at +0.47 mm/s, and not at zero. How well it ranks similar crystals hasn't been tested.", "Spin–orbit coupling is left out, which can move the gradients at and beside Au and Sb. In our tests it moved some heavy elements' by next to nothing, and Bi's in Bi₂Se₃ by over half."], "structure": {"cell": {"a": 5.145, "c": 13.41}, "sites": [["Ca", "2c", 0, 0, 0.2432], ["Ca", "2d", "1/3", "2/3", 0.082], ["Ca", "2d", "1/3", "2/3", 0.5798], ["Au", "1a", 0, 0, 0], ["Au", "1b", 0, 0, 0.5], ["Au", "2d", "1/3", "2/3", 0.8612], ["Sb", "2d", "1/3", "2/3", 0.3321]], "relaxed_in": "r²SCAN", "starting_structure": "a calculated one from the Alexandria database"}, "values": {"sites": {"Sb": {"isomer_shift_mm_per_s": 0.84, "quadrupole_coupling_mm_per_s": -1.88, "Vzz_1e21_V_per_m2": 4.28, "asymmetry": 0, "Vzz_axis": "along c (towards a neighbouring Ca)"}}}, "ground_state": {"method": "r²SCAN", "program": "dft", "energy_above_hull_meV_per_atom": 57, "magnetic_order": "none"}, "notes_on_the_results": {"notes": ["By Löwdin's projections, Sb's valence shell holds 1.59 s and 4.18 p electrons, of which the p orbital along the axis of Vzz holds 1.37 electrons, and the two across it 1.40 each on average. These counts move charge from anions to cations, so they compare only between sites with like neighbours, and to about 0.03 electron. In our tests an imbalance of under 0.2 electron followed the gradient poorly. In a few test crystals an s electron was worth about −19 mm/s of shift, and a p electron +1."]}, "run_times": {"this_property": ["r²SCAN single point with electric field gradients, 2 runs (12 atoms): 8 s (400 k-points) and 11 s (735 k-points) on 16 vCPUs (AMD EPYC).", "r²SCAN single point (12 atoms, 400 k-points): 14 s on 16 vCPUs (AMD EPYC).", "Together these used 8.8 vCPU-minutes."]}}